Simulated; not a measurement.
{"formula": "MgB2", "space_group": "P6/mmm", "property": "dilute substitutional solute", "of": {"solute": "Ca", "on_the_site_of": "Mg"}, "method": {"name": "r²SCAN supercell, relaxed in a fixed cell and corrected for its strain", "program": "dft", "known_error": "In pure non-magnetic metals, plain r²SCAN missed 22 measured heats of solution by 0.13 eV on average and up to 0.5, 32 changes of volume by 0.6 Å³ and up to 3.8, with transition metals' the worst, and 18 bindings with a vacancy by 0.07 eV and up to 0.2, and all three heats at saturation were 0.3 to 0.7 eV too high; no compound was checked."}, "notes": ["One atom of Ca took the place of one of Mg in a supercell of 72 atoms that repeats every 9.3 Å, and the atoms were relaxed in the fixed cell."], "structure": {"cell": {"a": 3.068, "c": 3.514}, "sites": [["Mg", "1a", 0, 0, 0], ["B", "2d", "1/3", "2/3", 0.5]], "relaxed_in": "r²SCAN", "starting_structure": "a measured one from the Crystallography Open Database"}, "values": {"replaces": "Mg", "heat_of_solution_from_its_element_eV": 0.11, "chemical_potential_of_the_replaced_atom_for_that_heat_from_its_element_eV": -0.22, "heat_of_solution_at_saturation_eV": 2.03, "change_of_volume_Å3_per_solute_atom": 7.4, "strongest_binding_with_a_neighbouring_vacancy_that_is_not_rare_at_that_chemical_potential_eV": 0.2, "that_vacancy_is_of": "B"}, "ground_state": {"method": "r²SCAN", "program": "dft", "energy_above_hull_meV_per_atom": 0, "magnetic_order": "none"}, "notes_on_the_results": {"notes": ["Its heat of solution on Mg is 0.11 eV, counted from fcc Ca (space group Fm-3m). That is for the growth of the host that favours the solute most, with a chemical potential, counted from the element at 0 K, of −0.22 eV for Mg, in equilibrium with solid MgB₄ from the Materials Project. At saturation the heat on Mg is 2.03 eV, with chemical potentials, counted from the elements at 0 K, of −1.70 eV for Ca and 0.00 eV for Mg, in equilibrium with elemental Mg and solid CaB₆ from the Materials Project. The higher the heat at saturation, the less dissolves there. The other elements' sites weren't calculated, and may be cheaper.", "Relaxing moves the nearest atoms: 12 B by 0.06 Å outwards. The Ca stays on the site, and as nearest neighbours has 12 B at 2.55 Å. By the cell's stress and the host's bulk modulus, each atom of Ca would swell the crystal by 7.4 Å³, or 78% of a mean atom's volume. For the fixed cell's strain, 0.03 eV has been taken off its energy there. For a large misfit, larger cells changed the heats by up to 0.2 eV in our three tests, and may change them by more. This state has no moments, and no run started with one on the solute.", "Its binding energy with a vacancy of B at 2.49 Å is 0.20 eV, so they attract. There the Ca, which is on Mg, moves 0.12 Å towards the empty site. With other neighbours it is 0.07 eV for Mg at 3.07 Å and −0.04 eV for Mg at 3.51 Å. Each is counted from the solute and the vacancy in cells of their own, with every cell corrected for its strain. A lone vacancy takes 1.66 eV on B and 2.44 eV on Mg, in the growth for which the heat of solution is given. A kind that takes over 0.3 eV more than the cheapest is rare, and its binding doesn't count.", "No site between the atoms was calculated. Each cell was relaxed again after the Ca, or a lone vacancy's neighbour, had been pushed 0.3 Å off its place, so that no symmetry could hold it. That gained no more than 0.02 eV. A lower form may still have been missed. Zero-point motion and the entropy of vibrations are left out."]}, "run_times": {"this_property": ["Choice of a supercell: 3 s on 16 vCPUs (AMD EPYC).", "r²SCAN single point, 3 runs (3 atoms, 6,144 k-points): 9 to 12 s each on 4 vCPUs (AMD EPYC), summing to 31 s.", "r²SCAN single point, 6 runs (256 k-points): from 40 s (72 atoms) to 3.5 min (71 atoms) on 16 vCPUs (AMD EPYC), summing to 11 min.", "r²SCAN relaxation in a fixed cell, 18 runs (3×3×3 k-mesh): from 13 s (72 atoms, 4 steps) to 58 s (71 atoms, 6 steps) on 16 vCPUs (AMD EPYC), summing to 11 min.", "Together these used 5.8 vCPU-hours.", "Its runs, timed or not, include those on the perfect crystal, but not any shared ones behind its elements' energies and its competing phases."]}}